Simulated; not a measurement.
{"formula": "Cs7Co4F15", "space_group": "P2_1/c", "property": "relaxed structure and formation energy", "method": {"name": "r²SCAN+U (U = 2.3 eV on Co)", "program": "dft", "known_error": "On oxides and halides with a U in our tests, it missed measured formation enthalpies by 0.03 eV per atom and volumes by 1% on average. Its competing phases and elements may have used any of our builds. Put on one zero, their energies agreed within 0.13 meV per atom in nine of ten, but about one magnetic run in fifty ended in another state."}, "notes": ["A learned potential took the relaxation's first steps, and DFT finished it. No distortion of lower symmetry was looked for, except any that an order of spins or orbitals brings, so the crystal may be unstable against one.", "The hull is built from a list of measured and predicted phases of these elements, in the same method. Most of those were relaxed by a learned potential and then loosely by DFT, which in a few left the potential's cell as it was.", "The energies of the metals with a U, and of O₂, F₂ and Cl₂, each have a shift that is fitted to measured formation enthalpies.", "In our tests on fluorides of Cr and Co, the method favoured the metal's higher valence by about 0.2 eV per metal atom, which bears on the energy above the hull.", "A label such as Cs1 counts that element's sites, in the structure's order.", "The formation energy is relative to bcc Cs, Co's fitted energy and F₂'s fitted energy.", "Our list of phases has no other structure of this formula, so none was compared.", "In our tests on five chlorides and bromides, the gap in r²SCAN with a U was up to 1.5 eV too narrow. We have tested no fluoride, whose gap may be several eV too narrow.", "r²SCAN+U can choose the wrong magnetic order, or give one to a crystal that really has none."], "caution": "Some of these results are doubtful; see the notes after them.", "structure": {"cell": {"a": 7.899, "b": 10.956, "c": 11.605, "beta": 92.88}, "sites": [["Cs", "2a", 0, 0, 0], ["Cs", "4e", 0.1604, 0.1539, 0.3042], ["Cs", "4e", 0.33, 0.0037, 0.6661], ["Cs", "4e", 0.4975, 0.181, 0.0293], ["Co", "4e", 0.0764, 0.6632, 0.9283], ["Co", "4e", 0.2612, 0.6722, 0.727], ["F", "2c", 0, 0, 0.5], ["F", "4e", 0.0199, 0.6022, 0.7589], ["F", "4e", 0.1507, 0.2357, 0.5567], ["F", "4e", 0.1664, 0.7354, 0.0827], ["F", "4e", 0.1723, 0.6898, 0.3348], ["F", "4e", 0.3123, 0.5921, 0.8959], ["F", "4e", 0.3314, 0.5239, 0.6435], ["F", "4e", 0.4898, 0.7476, 0.7232]], "relaxed_in": "r²SCAN+U (U = 2.3 eV on Co)", "before_relaxation": {"source": "a calculated one from the Materials Project", "space_group": "P2_1/c", "cell": {"a": 7.881, "b": 10.916, "c": 11.55, "beta": 92.57}, "sites": [["Cs", "2a", 0, 0, 0], ["Cs", "4e", 0.1617, 0.1545, 0.3035], ["Cs", "4e", 0.3282, 0.0028, 0.6658], ["Cs", "4e", 0.498, 0.1809, 0.0283], ["Co", "4e", 0.0765, 0.6629, 0.9299], ["Co", "4e", 0.2608, 0.6708, 0.7304], ["F", "2c", 0, 0, 0.5], ["F", "4e", 0.0211, 0.6004, 0.759], ["F", "4e", 0.1489, 0.2376, 0.5577], ["F", "4e", 0.1704, 0.737, 0.0816], ["F", "4e", 0.1738, 0.6887, 0.3346], ["F", "4e", 0.312, 0.5905, 0.8957], ["F", "4e", 0.3312, 0.5253, 0.6426], ["F", "4e", 0.4875, 0.7482, 0.7213]]}}, "values": {"formation_energy_eV_per_atom": -2.725, "energy_above_hull_meV_per_atom": 0, "band_gap_eV": 3.8, "gap_is_direct": true, "least_direct_gap_eV": 3.8, "density_g_per_cm3": 4.8, "volume_Å3_per_atom": 19.29, "magnetic_order": "antiferromagnetic", "kind_of_order_is_decided_in_this_method": true, "net_moment_μB_per_formula_unit": 0.0, "dimensions_of_bonding": 3, "is_polar": false, "nearest_neighbours_Å": {"Co–F": 1.98, "Cs–F": 2.92}, "neighbours": {"Cs1 and Cs3": "10 F at 3.04 to 3.39 Å", "Cs2": "10 F at 3.00 to 3.15 Å", "Cs4": "8 F at 2.92 to 3.15 Å", "Co1 and Co2": "6 F at 1.98 to 2.17 Å [CoF₆ octahedron, angles 79 to 96°]", "F1 and F4": "2 Co at 2.05 to 2.07 Å (173 to 180° apart) and 4 Cs at 3.06 to 3.31 Å", "F2, F5 and F6": "2 Co at 2.07 to 2.17 Å (83 to 84° apart) and 4 Cs at 2.98 to 3.30 Å", "F3, F7 and F8": "1 Co at 1.98 to 1.99 Å and 5 Cs at 2.92 to 3.39 Å"}, "shortest_distances_of_other_pairs_Å": {"Co–Co": 2.82, "Cs–Co": 3.61}, "lowest_mixture_of_other_formulas": [{"formula": "Cs2CoF4", "space_group": "I4/mmm", "share_of_atoms": 0.673, "formation_energy_eV_per_atom": -2.742, "structure_is_by_analogy": true}, {"formula": "Cs4Co3F10", "space_group": "Cmce", "share_of_atoms": 0.327, "formation_energy_eV_per_atom": -2.691, "structure_is_from": "the Materials Project"}], "energy_above_that_mixture_meV_per_atom": 0}, "notes_on_the_results": {"notes": ["Through its 6 F, Co1 shares a face with 1 Co, and corners with 2 Co (Co–F–Co 173 to 180°). Through its 6 F, Co2 shares a face with 1 Co, and a corner with 1 Co (Co–F–Co 173°). That count leaves out Cs.", "The relaxed crystal is itself among the listed phases, one from the Materials Project, and the Materials Project or the COD lists a sample in its space group.", "Occupations of the d shells' natural orbitals, out of 1 for each spin, with U = 2.3 eV on Co: Co1, majority 1.00 × 5 and minority 1.00, 0.99, 0.10, 0.08, 0.03; Co2, majority 1.00 × 5 and minority 1.00 × 2, 0.10, 0.08, 0.04.", "The electrons with a U may settle in several states, and this is the lowest that a search found in this cell.", "The band gap is direct, at Γ."]}, "run_times": {"relaxation_and_ground_state": ["The learned potential PET-OMat, first guess at the structure, which DFT may not use (52 atoms): 12 s on 4 vCPUs (AMD EPYC).", "r²SCAN+U single point, 63 runs: from 12 s (52 atoms, 12 k-points, light settings) to 5.0 min (52 atoms, 40 k-points, spin-polarised) on 16 vCPUs (Intel Xeon), summing to 67 min.", "r²SCAN+U search for the lowest filling of the orbitals, 2 runs (52 atoms, 4 k-points, spin-polarised, light settings): 1.8 to 8.8 min each on 16 vCPUs (Intel Xeon).", "r²SCAN+U relaxation (52 atoms, 12 k-points, spin-polarised, 5 steps): 99 s on 16 vCPUs (Intel Xeon).", "r²SCAN+U single point with band energies, 2 runs (52 atoms, 40 k-points, spin-polarised): 3.0 min (bands at 21 k-points) and 7.6 min (bands at 56 k-points) on 16 vCPUs (Intel Xeon).", "Together these used 24 vCPU-hours."]}}